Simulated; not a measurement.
{"formula": "BaEuH2I2", "space_group": "P4mm", "property": "effective masses", "method": {"name": "r²SCAN+rVV10 without spin–orbit coupling or phonons, as the bare bands' conductivity masses, averaged over each edge's carriers at 300 K", "program": "The DFT code and BoltzTraP2 26.3.1", "known_error": "We have no test on magnets or on bands as narrow as its holes', whose masses depend strongly on the functional, and whose real carriers often hop as small polarons."}, "notes": ["A carrier's mass is the harmonic mean over directions.", "The distance to the next band is the least at one k-point, among the states within 0.1 eV of the edge.", "Spin–orbit coupling on its heavy atoms can change the masses markedly.", "The moments are held in their order, which a real crystal may have lost at 300 K. Another order, even of nearly the same energy, can halve or double a heavy mass.", "Values are capped at 50 mₑ. A heavier mass is only rough, and the interpolation's noise can make it far too light.", "r²SCAN+rVV10 puts europium's filled 4f states too high, so the holes here may be theirs where a real crystal's aren't.", "The remaining notes are on the crystal's structure and ground state.", "r²SCAN can make the volume of a compound of divalent Eu 5% too small.", "r²SCAN puts europium's filled 4f states too high, so the real gap may be much wider than r²SCAN's.", "With spin–orbit coupling a gap in r²SCAN+rVV10 is usually too narrow, so it needn't be nearer the real one than the gap without.", "r²SCAN+rVV10 can choose the wrong magnetic order, or give one to a crystal that really has none."], "caution": "Some of these results are doubtful; see the notes after them.", "structure": {"cell": {"a": 4.499, "c": 7.762}, "sites": [["Ba", "1a", 0, 0, 0], ["Eu", "1b", 0.5, 0.5, 0.3369], ["H", "2c", 0.5, 0, 0.1801], ["I", "1a", 0, 0, 0.5006], ["I", "1b", 0.5, 0.5, 0.8156]], "relaxed_in": "r²SCAN+rVV10", "starting_structure": "a calculated one from the Open Quantum Materials Database"}, "values": {"electron_mass_mₑ": 0.47, "electron_masses_by_direction_mₑ": {"in the ab plane": 0.44, "along c": 0.52}, "electron_density_of_states_mass_mₑ": 0.7, "effective_density_of_conduction_states_at_300_K_per_cm3": 1.5e+19, "distance_to_the_next_conduction_band_of_its_spin_eV": 0.25, "hole_mass_mₑ": "over 50", "hole_masses_by_direction_mₑ": {"in the ab plane": "over 50", "along c": "over 50"}, "hole_density_of_states_mass_mₑ": 40, "effective_density_of_valence_states_at_300_K_per_cm3": 6.4e+21, "distance_to_the_next_valence_band_of_its_spin_eV": 0.0}, "ground_state": {"method": "r²SCAN+rVV10", "program": "dft", "energy_above_hull_meV_per_atom": 29, "magnetic_order": "antiferromagnetic"}, "notes_on_the_results": {"notes": ["Holes: 290 mₑ in the ab plane and 110 along c, with a harmonic mean of 190. Their density-of-states mass, with all bands and valleys, is 40.3 mₑ. At the edge's own wavevector, the next band of its spin lies 0.02 eV lower. Among the states within 0.1 eV of the edge, that vertical distance falls to zero.", "The gap of these bands, 0.97 eV, is well under HSE06's, 2.85, so their edges may be other states than the real ones, or have other shapes.", "The magnetic cell is twice as large as the crystal's primitive cell. That folds the bands, so the next band can be the same one, brought from another wavevector.", "The interpolation failed our checks on a uniform k-mesh of 192 points, so these masses are from one of 490, with any finer points near the band edges.", "The remaining notes are on the crystal's structure and ground state.", "The crystal's strongest bonds, judged by their lengths, formed layers before its relaxation, and now form a three-dimensional network."]}, "run_times": {"this_property": ["r²SCAN+rVV10 single point with band energies, 12 runs (12 atoms, 144 k-points, spin-polarised): from 18 s (bands at 30 k-points) to 2.0 min (bands at 320 k-points) on 16 vCPUs, summing to 11 min.", "BoltzTraP2, band interpolation and Boltzmann transport, 2 runs (12 atoms, 18 bands): 15 s (281 irreducible k-points) and 43 s (857 irreducible k-points) on 4 vCPUs (AMD EPYC).", "Together these used 2.9 vCPU-hours."]}}